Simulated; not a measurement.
{"formula": "YCo4Al", "space_group": "F-43m", "property": "orbital make-up of the electronic states", "method": {"name": "r²SCAN, with Löwdin's projections of the states", "program": "our DFT code", "known_error": "In our tests on 61 crystals, our DFT code and VASP agreed within 0.05 eV on a centre and 1 point on a share nine times in ten, but another choice of orbitals often changes a share by 10 to 60% of itself, and typically moves a centre by 0.1 eV, or by 0.3 for an early metal's d and 0.7 for a metal's p."}, "notes": ["Our DFT code projects the states on free atoms' orbitals, made orthogonal by Löwdin's method, and our own script averages over energy, so counts and shares are approximate.", "A shell's centre is the mean energy of the middle 80% of its filled states, over all its element's atoms, and its marks are the means around their 10% and 90% points. Its count includes its share of the bonds, so a formally empty shell has one too.", "Energies are from the Fermi level, and states are counted down to −12 eV, or −17 for Y 4d and Al 3p. A shell may have gaps between its marks, so its centre is a mean and needn't be a level. Weight in a distant band can pull a mark far out, and the centre too.", "Densities of states are of both spins, and are converged to about 5%, except beside narrow peaks and in dips. Those at the Fermi level are averaged over about 0.1 eV, so beside a steep edge they take in its tail.", "The rest of the states lies in shells that aren't named, such as most elements' outer s, or in no orbital, as between the atoms. Most metals' empty p shells aren't projected on, so their neighbours' counts and shares take in part of that weight.", "The d shell of Y is wide enough to take in part of the neighbours' states, so its weight in the filled states and at the Fermi level can be too high.", "The remaining notes are on the crystal's structure and ground state.", "r²SCAN puts the magnetic metals Cr, Fe and Co too low in energy beside many of their compounds, so one that has been made can seem unstable, most of all where that element is among its competing phases.", "r²SCAN can give a metal moments that are too large, or that the real one lacks, and can choose the wrong order."], "caution": "The crystal's structure or ground state is in some doubt; see the notes after the results.", "structure": {"cell": {"a": 6.942}, "sites": [["Y", "4a", 0, 0, 0], ["Co", "16e", 0.6247, 0.6247, 0.6247], ["Al", "4c", 0.25, 0.25, 0.25]], "relaxed_in": "r²SCAN", "starting_structure": "a calculated one from the Alexandria database"}, "values": {"filled_shells": {"Y 4d": {"electrons_per_atom": 2.6, "centre_eV": -2.87, "lower_mark_eV": -5.7, "upper_mark_eV": -0.7}, "Co 3d": {"electrons_per_atom": 7.8, "centre_eV": -2.65, "lower_mark_eV": -4.4, "upper_mark_eV": -0.9}, "Al 3p": {"electrons_per_atom": 2.5, "centre_eV": -3.28, "lower_mark_eV": -5.8, "upper_mark_eV": -0.6}}, "states_at_the_fermi_level_per_eV_per_atom": 1.12, "mean_states_per_eV_per_atom_in_ranges_from_the_fermi_level": {"−1.5 to 0 eV": 0.87, "−0.3 to 0 eV": 0.79, "0 to 0.3 eV": 1.28, "0 to 1.5 eV": 0.85}, "shares_at_the_fermi_level_percent": {"Co 3d": 87, "Al 3p": 4, "Y 4d": 4, "the rest": 5}, "states_at_the_fermi_level_per_eV_per_atom_of_its_element": {"Y 4d": 0.28, "Co 3d": 1.45, "Al 3p": 0.29}}, "ground_state": {"method": "r²SCAN", "program": "our DFT code", "energy_above_hull_meV_per_atom": 122, "magnetic_order": "ferromagnetic"}, "notes_on_the_results": {"notes": ["Within 1.5 eV of the Fermi level the density of states, per eV and atom and averaged over about 0.1 eV, is highest (1.60) at −1.45 eV. Within 1.5 eV of the Fermi level it is lowest (0.41) at +1.25 eV.", "The remaining notes are on the crystal's structure and ground state.", "Another structure of this formula, one from the Materials Project in space group P-6m2, lies 45 meV per atom below the crystal."]}, "run_times": {"this_property": ["Our DFT code, r²SCAN single point with density of states (6 atoms, 9×9×9 k-mesh, 16×16×16 k-mesh for the density of states, spin-polarised): 1.9 min on 4 vCPUs (Intel Xeon)."]}}